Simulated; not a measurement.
{"material": "amorphous W₆₇Ni₃₃", "nominal_atomic_percent": {"Ni": 33.0, "W": 67.0}, "how_its_cells_were_made": "The learned potential PET-MAD-S 1.6 cooled 6 melts of about 100 atoms (starting temperature 2500 to 2800 K) at 20 to 22 K/ps, with its pressure corrected to DFT's, to 45% of their starting temperature, and then to 300 K in a few ps. VASP, in r²SCAN at one k-point, without spin, then relaxed each glass's atoms and volume at 0 K. So fast a quench leaves more disorder than a real glass has, and the composition may really crystallise or unmix.", "cell": "Number 1 of 6. One cell's values scatter about the glass's.", "atoms_in_the_cell": {"Ni": 33, "W": 67}, "structure": {"method": "A learned potential's quench, relaxed in r²SCAN by VASP.", "cubic_cell_side_angstrom": 11.289, "positions_angstrom": {"Ni": [[9.69, 4.54, 8.12], [8.75, 1.46, 2.7], [1.58, 5.24, 10.65], [6.75, 11.12, 3.32], [4.03, 7.05, 1.76], [8.11, 7.72, 2.34], [2.58, 9.63, 6.02], [6.56, 0.0, 5.71], [6.7, 1.57, 9.54], [10.06, 6.44, 2.85], [6.1, 11.07, 8.04], [0.77, 3.47, 6.05], [10.92, 5.56, 4.83], [3.08, 0.81, 0.32], [1.54, 9.67, 3.76], [5.31, 1.58, 4.34], [9.56, 3.91, 5.9], [7.7, 9.14, 0.07], [1.31, 2.96, 1.01], [7.78, 3.51, 8.95], [4.48, 4.54, 6.52], [9.65, 3.92, 3.28], [2.65, 4.96, 1.42], [10.49, 10.79, 8.74], [9.45, 4.5, 10.67], [1.04, 10.74, 0.96], [6.66, 4.72, 10.54], [6.11, 6.64, 3.06], [8.63, 9.98, 2.35], [0.21, 8.9, 10.49], [9.37, 8.63, 9.27], [7.27, 7.39, 6.93], [6.53, 2.38, 2.48]], "W": [[8.1, 5.24, 1.81], [9.94, 10.5, 0.18], [0.66, 8.72, 7.96], [2.87, 3.11, 10.5], [10.86, 6.47, 9.58], [9.7, 8.39, 4.49], [8.1, 10.88, 9.52], [2.46, 10.02, 10.36], [10.85, 10.4, 6.14], [1.79, 7.46, 0.55], [1.58, 0.79, 5.29], [0.92, 1.05, 10.16], [5.34, 10.72, 10.75], [5.85, 9.1, 1.96], [8.14, 6.26, 9.2], [5.34, 6.51, 8.49], [1.71, 11.2, 7.9], [4.55, 8.23, 10.82], [2.2, 5.43, 5.4], [10.85, 11.1, 3.09], [0.85, 7.86, 5.39], [8.23, 5.94, 4.62], [7.03, 8.74, 4.45], [5.39, 9.13, 6.4], [3.85, 5.28, 3.57], [2.36, 7.3, 9.33], [2.75, 4.91, 8.31], [0.53, 5.82, 7.32], [8.4, 1.29, 7.24], [11.26, 5.18, 1.2], [1.09, 3.78, 3.43], [5.51, 6.54, 5.51], [3.29, 2.79, 4.97], [2.46, 2.47, 7.68], [7.47, 0.34, 0.85], [4.08, 0.41, 6.52], [5.51, 4.65, 1.56], [7.83, 2.47, 4.85], [4.03, 10.66, 4.18], [5.29, 2.42, 0.05], [5.08, 3.75, 8.89], [9.69, 7.21, 6.88], [9.49, 7.3, 0.27], [4.9, 0.5, 1.95], [6.56, 6.9, 0.36], [3.9, 9.5, 8.36], [10.58, 1.69, 1.06], [4.1, 5.61, 10.78], [9.51, 1.83, 9.84], [7.98, 2.9, 0.58], [3.78, 8.0, 4.14], [5.99, 4.12, 4.28], [11.01, 1.73, 7.48], [10.54, 1.87, 4.67], [3.22, 9.64, 1.72], [6.61, 8.71, 9.04], [8.34, 9.72, 7.02], [1.52, 6.71, 3.01], [0.35, 3.59, 9.34], [11.06, 8.61, 1.99], [3.76, 2.82, 2.34], [1.93, 1.02, 2.72], [8.77, 11.04, 4.68], [3.15, 7.34, 6.87], [7.19, 4.77, 6.93], [4.07, 1.04, 9.13], [5.85, 2.36, 6.83]]}}, "density": {"method": "The volume that VASP's r²SCAN gave after the learned potential's quench.", "known_error": "Against 31 measured amorphous metals it was 3% high on average, and its root-mean-square error in a change was 9%.", "g_per_cm3": 16.5}, "resistivity": {"method": "Calculated by the Kubo–Greenwood formula, in r²SCAN without spin, by our plane-wave PAW DFT code, at 500 eV on a shifted 3×3×3 mesh. The formula's delta function is broadened to a half-width of 0.1 eV at 1/e of its height. The conductivity is averaged over the axes. The structure is VASP's relaxed one, with no thermal motion, so the temperature enters only by the Fermi function. Spin–orbit coupling, localisation beyond the cell, and a real sample's impurities, voids and surfaces are left out.", "known_error": "It narrowly missed our bar on 93 measured amorphous metals with under 40% of Mn, Fe and Co. It was about 10% low on average, and the root-mean-square error of the logarithm was 26% (32% among films), against 53% for one constant. By a split made afterwards, the 71 that are based on transition metals give 21% against 28%, with 83% of clearly different pairs in the right order, where our bar is 85%. All ten that measure over 300 µΩ cm came out at 0.4 to 0.7 of that. Only one of the 93 held nitrogen, and none was a boride or phosphide of an early transition metal.", "cautions": ["Some of these results are doubtful; see the notes after them."], "at_300_k_microohm_cm": 135.0, "at_other_broadenings_microohm_cm": {"0.05 eV": 131.0, "0.2 eV": 132.0, "0.4 eV": 128.0}, "notes_on_the_results": {"cautions": ["In this cell, Bragg reflections are stronger than in most of our glasses, and such partial order can lower the resistivity.", "Among the checked alloys that were calculated at 100 to 200 µΩ cm, one constant did as well as this method (22%), so a small difference from another such alloy may not be real."]}}, "density_of_states": {"method": "Our sums over the same levels, in r²SCAN without spin, by our plane-wave PAW DFT code, each broadened by exp(−x²/s²) with s = 0.15 eV, and counting both spins.", "known_error": "It wasn't checked against measurements. A measured Sommerfeld coefficient is larger than the bare one, by the electrons' coupling to vibrations and spins.", "at_the_fermi_level_per_ev_and_atom": 0.79}, "run_times": ["r²SCAN ground state and Kubo–Greenwood sums in our DFT code (100 atoms): 277 s on 16 vCPUs (AMD EPYC)."]}